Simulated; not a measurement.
{"formula": "NaCuScCl6", "space_group": "C2", "property": "refractive index and optical absorption", "method": {"name": "r²SCAN by independent particles, moved to HSE06's gap, without excitons, local fields, phonons or spin–orbit coupling", "program": "dft", "known_error": "We have no test on magnets, and in our tests on 54 other crystals with direct gaps over 1.2 eV, it missed the refractive index measured below the gap by 3% on average."}, "notes": ["The onsets share the error of HSE06's gap. In our tests on 44 magnetic insulators of 3d metals, HSE06 missed the measured gap, mostly an edge of absorption, by 0.7 eV on average, and was usually too wide.", "The remaining notes are on the crystal's structure and ground state.", "r²SCAN can choose the wrong magnetic order, or give one to a crystal that really has none."], "caution": "Some of these results are doubtful; see the notes after them.", "structure": {"cell": {"a": 6.591, "b": 10.597, "c": 6.195, "beta": 93.69}, "sites": [["Na", "2a", 0, 0, 0], ["Cu", "2b", 0, 0.3272, 0.5], ["Sc", "2b", 0, 0.6706, 0.5], ["Cl", "4c", 0.1307, 0.4851, 0.7274], ["Cl", "4c", 0.1698, 0.8146, 0.7519], ["Cl", "4c", 0.1767, 0.1742, 0.7041]], "relaxed_in": "r²SCAN", "starting_structure": "a calculated one from the Alexandria database"}, "values": {"refractive_index_at_long_wavelengths": 1.77, "electronic_permittivity": 3.15, "refractive_index_at_589_nm": 1.82, "refractive_index_at_589_nm_by_polarisation": {"at 43° from a": 1.72, "at 46° from c": 1.85, "along b": 1.88}, "birefringence_at_long_wavelengths": 0.131, "birefringence_at_589_nm": 0.16, "abbe_number": 22, "onset_of_direct_absorption_at_1_per_μm_eV": 2.99, "onset_above_band_gap_eV": 0.03, "onset_of_direct_absorption_at_10_per_μm_eV": 3.94, "direct_absorption_at_589_nm_per_μm": 0, "efficiency_of_an_ideal_solar_cell_0.5_μm_thick_by_direct_absorption_percent": 2.7}, "ground_state": {"method": "r²SCAN", "program": "dft", "energy_above_hull_meV_per_atom": 25, "magnetic_order": "antiferromagnetic", "kind_of_order_is_decided_in_this_method": false}, "notes_on_the_results": {"notes": ["Every transition is moved up by 1.95 eV, which makes the least direct gap 2.97 eV, as in HSE06. That is also its band gap, to within 0.02 eV.", "The transition across r²SCAN's least direct gap is forbidden or nearly so: its Kane energy 2|p|²/m is under 0.01 eV. No transition at that point up to 3.0 eV higher has a mean Kane energy of 1 eV.", "Some polarisation reaches 1 per μm at 2.97 eV, and each has done so by 3.33 eV. But they don't all reach it at once until 4.22 eV.", "Up to 10 eV, the mean ε₂, smoothed by 0.1 eV, has 5 peaks, of which the lowest in energy and the most prominent are 0.98 at 4.3 eV, 2.0 at 6.1 eV, 2.3 at 6.8 eV and 3.4 at 8.8 eV.", "Sunlight (AM1.5G) offers 2.1 mA/cm² above the band gap of 2.96 eV, of which a film 500 nm thick on a mirror, with no reflection at its front, absorbs 1.1. With only the radiative loss of a perfect absorber with that gap, a film's efficiency would be 2.7%. That is as uncertain as the absorption near the edge.", "The shift exceeds the gap that it corrects, so the strength of the absorption near the edge is uncertain. Where that absorption is strong, the index is uncertain too, even at long wavelengths. In a magnet one shift for all transitions is crude, and those within an ion's own shell, which colour many such crystals, are missing.", "The remaining notes are on the crystal's structure and ground state.", "The crystal's relaxation began in space group P312 with 9 atoms in the primitive cell, and didn't keep that symmetry.", "The magnetic order is undecided, since the lowest states are too close to rank with confidence.", "The gap depends on the order: in r²SCAN and on the same k-points, another state, with a net moment of 1.0 μB per formula unit, has a gap that is 0.07 eV narrower.", "Without a U, the gap in r²SCAN of a compound with moments on an open d shell can be several times too narrow."]}, "run_times": {"this_property": ["HSE06 single point with band energies, 2 runs (18 atoms, 18 k-points, spin-polarised): 44 s (bands at 10 k-points) and 61 s (bands at 1 k-point) on 16 vCPUs (Intel Xeon).", "r²SCAN single point with independent-particle optics (18 atoms, 90 k-points, 45-point k-mesh for the optics, 171 bands, k·p interpolation between the k-points, spin-polarised): 2.2 min on 16 vCPUs (Intel Xeon).", "r²SCAN single point with independent-particle optics (18 atoms, 90 k-points, 1 k-point for the optics, 37 empty bands, spin-polarised): 63 s on 16 vCPUs (Intel Xeon).", "Together these used 81 vCPU-minutes."]}}